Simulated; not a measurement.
{"formula": "ZrTe3O8", "space_group": "Ia-3", "property": "the electronic and static permittivities, Born charges and optical vibrations at Γ", "method": {"name": "the dielectric response, starting from the crystal as relaxed in revPBE", "program": "our DFT code", "run_in": "revPBE", "as_run": ["Our DFT code calculated the response to a field and the vibrations at Γ by perturbation theory in revPBE, for the relaxed crystal."], "by_quantity": ["birefringence: revPBE, of the electrons alone, at long wavelengths; in size", "refractive index: revPBE, of the electrons alone, at long wavelengths"], "in_general": "Perturbation theory gives the electronic permittivity and, except in most magnets, the Born charges. Where it can't take the ground state's functional, another stands in. Harmonic vibrations give the ions' part. Against measurements, r²SCAN's electronic permittivity was typically 5% off (HSE06's 2%), at worst 31% high or 66% low, and the top frequency 3%. Across 120 crystals, r²SCAN's static permittivity was typically 4% off below 20, and 21% above. Our DFT code gives the electrons' response and force constants. A repeat uses VASP. Our own scripts take slopes where runs give only forces or Berry phases, impose symmetry and sum rules, find the modes, and apply Gonze and Lee's formulas."}, "notes": ["Our DFT code calculated the response to a field and the vibrations at Γ by perturbation theory in revPBE, for the relaxed crystal."], "caution": "Some of these results are doubtful; see the notes after them.", "values": {"electronic_permittivity": 4.36, "static_permittivity": null, "refractive_index": 2.088, "birefringence": 0, "lowest_optical_vibration_at_Γ_in_cm⁻¹": -105, "highest_vibration_at_Γ_without_the_longitudinal_shift_in_cm⁻¹": 826, "highest_vibration_at_Γ_with_the_longitudinal_shift_in_cm⁻¹": 826}, "structure": {"cell": {"a": 11.872}, "sites": [["Zr", "8a", 0, 0, 0], ["Te", "24d", 0.1864, 0, 0.25], ["O", "16c", 0.1636, 0.1636, 0.1636], ["O", "48e", 0.0612, 0.1433, 0.5853]], "relaxed_in": "revPBE", "starting_structure": "a measured one from the Crystallography Open Database"}, "notes_on_the_results": {"notes": ["Electronic permittivity ε∞, with the ions held: 4.36. Well below the gap and above the vibrations, the mean gives a refractive index of 2.088.", "Born charges in e, as means over directions: Zr +6.24 (principal values +5.82, +5.82 and +7.09), Te +4.07 (principal values +2.28, +3.21 and +6.71), O1 −2.61 (principal values −3.47, −3.47 and −0.88), O2 −2.21 (principal values −4.22, −1.58 and −0.82).", "The static permittivity is too unsure to count as a result. A vibration at Γ is imaginary, at 105i cm⁻¹, so in revPBE the crystal would distort, unless zero-point motion or heat holds it. The ions' response holds only at a minimum. Moving the atoms along the vibration at 105i cm⁻¹ would lower the space group to Iba2 or R3, or further, depending on how its components are combined. From the electrons and the real vibrations alone, the static permittivity would be 18.4.", "Optical vibrations at Γ, without the longitudinal shift, run from 105i to 826 cm⁻¹, and number 141. Other imaginary ones lie at 96i cm⁻¹. The lowest one's kinetic energy is 79% Te and 18% O, and the highest one's 94% O. With the field that a long polar wave brings, the polar vibrations reach 763 cm⁻¹ at most, so the highest frequency is still the 826 of one that isn't polar.", "By site, the lowest vibration's kinetic energy is 79% Te and 13% O1."], "on_the_method": {"caveats": ["The static permittivity is too unsure to count as a result. A vibration at Γ is imaginary, at 105i cm⁻¹, so in revPBE the crystal would distort, unless zero-point motion or heat holds it.", "Other imaginary ones lie at 96i cm⁻¹."]}}, "run_times": {"this_calculation": ["Our DFT code, revPBE DFPT Γ-point phonons, permittivity and Born charges with their ground state (48 atoms, 3×3×3 k-mesh, 3×3×3 k-mesh for the density and further k-points of its own for the field's response): 1.7 min on 16 vCPUs (AMD EPYC)."]}}